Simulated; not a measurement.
{"material": "amorphous SiO₂/largely crystalline HfO₂ with an oxide layer of 75% Li and 25% Sr", "family": "dipole layers between amorphous silica and largely crystalline hafnia", "design": {"dopant": "Sr", "codopant": "Li", "share": 75}, "added_cations_1e14_per_cm2": {"Li": 5.44, "Sr": 1.81}, "method": "Learned potentials made this structure. NEP89 quenched the two films, and PET-MAD relaxed them, and then, with every mass set to 25 u, melted the middle of the stack at 5000 K, held it at 3200 K for 4.5 ps, cooled it to 1400 K in 9 ps and then to 100 K, and relaxed it. r²SCAN at 500 eV (PAW, Γ point, dipole correction) then relaxed it for up to 12 steps, towards 0.12 eV/Å. Atoms tagged 0 stayed where the potentials put them, and those tagged 2 moved as one body. The undoped stacks' and crystalline oxides' values were calculated beforehand in the DFT code, with the same PAW files. A threshold shift is the vacuum step of a blank, which is the same stack with a layer of HfO₂, less this stack's.", "check_against_measurements": "This method missed its check: for six elements, differences between mean shifts were 0.32 V off, where 0.25 was allowed and predicting no change gives 0.44. That supports a large change's direction, and not its size. The other quantities are unchecked. No measured shift was compared for Li. Measured with Sr alone, in other stacks: the most negative of five caps of unknown dose (Kirsch et al., Applied Physics Letters, 2008), whose shifts were 0.25 to 0.6 V in size (Sivasubramani et al., VLSI Symposium 2007).", "limits": "There is no silicon channel, gate metal or fixed charge, and the layer was put at the interface by hand. The potentials have no explicit long-range electrostatics. PET-MAD's energies favour large dipoles more than r²SCAN's do, so it probably exaggerates differences between layers. The slab's free faces can set its gap. The melt's height is fixed by an assumed volume for each oxide, which the added thickness mostly repeats.", "note": "This is one small glass. Its step scatters from glass to glass by 0.6 to 1.2 V, depending on the layer, so only the mean of many is a prediction. A state's shares are as the DFT code divides it among the atoms, and another division would give other shares.", "zero_of_the_shifts": "The blank only adds HfO₂ to HfO₂, which should shift nothing, yet its vacuum step lies 0.26 ± 0.05 V from that of the stack with no layer, for an unknown cause. So the zero of these shifts is unsure by about that much, and those from the blank were mostly more negative than the measured ones.", "threshold_shift_of_all_cells_V": {"mean": -1.035, "standard_error": 0.076, "cells": 128, "mean_from_the_stack_with_no_layer": -0.77}, "r2SCAN": {"vacuum_step_hafnia_less_silica_eV": -0.556, "slab_gap_eV": 4.574, "highest_filled_state_shares": {"O": 0.95, "Si": 0.0, "Hf": 0.05, "Li": 0.0, "Sr": 0.0}, "lowest_empty_state_shares": {"O": 0.49, "Si": 0.05, "Hf": 0.41, "Li": 0.03, "Sr": 0.01}, "threshold_shift_V": -0.859, "largest_force_left_eV_per_angstrom": 0.654, "dopants": {"Li": {"effective_coordination_number": 2.96, "oxygen_bond_angstrom": 1.922, "share_of_its_oxygens_on_Si": 0.67, "share_of_its_oxygens_on_Hf": 0.5}, "Sr": {"effective_coordination_number": 5.1, "oxygen_bond_angstrom": 2.484, "share_of_its_oxygens_on_Si": 0.67, "share_of_its_oxygens_on_Hf": 0.56}}, "Si_O_Si_bridges": 43, "oxygens_on_one_Si": 10, "O_O_bonds": 0}, "structure_from_the_learned_potentials": {"cell_angstrom": [10.5, 10.5, 28.0], "elements": "O O O O O Si Si O Si Si Si O Si Si O O O Si O Si Si O O Si Si Si O O O O O Si O O O O O O O O Si O O O Si O O O O O O O O Si O O O Si Si O Si Si Si O Si O Si O O O O O Hf O O O Hf O Hf O O O O O O O Hf O O O Hf Hf O O O O Hf O O O O O O Hf Hf O Hf O Hf O O Hf O O Hf Hf O O Hf O Hf O Hf O Hf O Hf O O Hf O Hf O O Hf O O O O O O O Hf Hf Li O Li Sr Sr Li Li Li O O O O Li", "tags": "1010110000001111001011010011000100110011101000010101110010110100101101102112222212121122122122212121111111122221112221122112111222121212212112111111111111111", "positions_angstrom": [[10.225, 7.871, 11.349], [6.463, 9.793, 5.349], [9.582, 5.463, 12.736], [7.145, 3.904, 5.73], [10.244, 1.886, 15.18], [9.438, 0.755, 9.129], [5.062, 9.721, 6.187], [4.737, 3.018, 6.273], [2.286, 0.317, 6.267], [1.471, 7.931, 7.536], [6.609, 5.971, 8.622], [3.157, 4.156, 8.003], [3.08, 5.581, 12.006], [8.747, 4.283, 12.046], [1.242, 8.097, 9.137], [2.782, 4.401, 13.044], [5.326, 6.929, 8.248], [5.747, 4.28, 6.465], [2.58, 7.067, 12.521], [3.699, 2.698, 7.463], [0.598, 8.84, 10.45], [5.227, 3.449, 10.774], [3.79, 0.089, 5.631], [9.22, 0.641, 15.341], [8.681, 3.822, 6.298], [6.807, 9.943, 8.616], [10.171, 10.088, 9.941], [4.351, 9.043, 12.057], [4.597, 8.189, 6.078], [6.177, 4.528, 8.016], [0.676, 4.201, 8.642], [4.193, 2.318, 10.22], [8.748, 3.639, 7.918], [8.982, 10.395, 5.41], [9.188, 2.867, 12.584], [6.67, 5.804, 10.197], [1.889, 9.407, 6.978], [8.011, 6.479, 7.902], [9.844, 2.157, 9.817], [7.806, 0.656, 9.124], [2.183, 4.194, 9.346], [4.516, 2.015, 8.682], [9.357, 4.146, 16.986], [9.978, 0.842, 7.626], [9.97, 1.032, 6.01], [5.452, 10.163, 7.726], [8.366, 7.775, 5.587], [2.642, 2.867, 10.221], [2.732, 6.909, 7.284], [1.841, 9.388, 11.376], [0.962, 0.732, 5.403], [2.431, 9.236, 13.998], [4.374, 0.951, 11.039], [2.807, 8.714, 12.507], [9.45, 2.54, 5.651], [2.49, 1.681, 7.14], [7.111, 4.453, 12.266], [7.912, 9.303, 5.928], [5.321, 10.18, 11.436], [6.168, 9.586, 10.139], [9.066, 6.73, 6.642], [5.91, 4.843, 11.265], [4.341, 6.862, 6.938], [4.889, 5.607, 6.033], [6.159, 0.541, 14.378], [9.337, 5.275, 5.96], [9.729, 3.637, 9.193], [6.239, 0.301, 12.68], [0.046, 7.358, 6.972], [2.36, 5.377, 10.479], [9.172, 4.554, 10.414], [7.828, 9.237, 7.562], [9.62, 9.376, 21.111], [4.108, 5.861, 18.968], [6.52, 7.543, 16.959], [0.233, 0.626, 20.831], [6.952, 7.625, 22.202], [5.8, 2.375, 22.641], [4.361, 2.374, 21.121], [2.992, 9.367, 22.584], [9.327, 9.396, 18.963], [0.548, 5.876, 22.647], [1.59, 2.343, 18.745], [5.801, 5.879, 22.641], [6.793, 2.443, 18.715], [9.338, 2.355, 18.94], [6.953, 4.126, 22.207], [2.991, 5.87, 22.595], [4.118, 9.326, 18.914], [0.234, 4.124, 20.834], [9.618, 2.376, 21.114], [2.719, 7.644, 18.496], [2.955, 0.624, 20.636], [5.481, 4.124, 20.825], [2.992, 2.366, 22.6], [4.053, 4.167, 16.893], [9.619, 5.876, 21.11], [4.121, 2.348, 18.837], [0.549, 2.373, 22.651], [1.336, 3.949, 16.818], [7.822, 0.755, 14.525], [6.423, 0.65, 17.063], [9.062, 0.637, 16.984], [5.367, 2.418, 17.165], [0.145, 5.868, 17.089], [5.555, 9.71, 15.06], [0.082, 9.305, 17.378], [5.482, 7.622, 20.816], [4.364, 5.872, 21.121], [2.958, 7.612, 20.635], [8.24, 2.379, 22.579], [7.96, 7.572, 18.496], [0.61, 6.083, 15.182], [6.803, 5.851, 18.813], [1.701, 7.621, 22.22], [1.699, 4.121, 22.227], [8.208, 4.126, 20.622], [1.619, 5.851, 18.535], [5.367, 5.861, 17.384], [8.208, 0.63, 20.622], [6.949, 0.626, 22.204], [9.336, 5.875, 18.95], [2.686, 0.573, 18.479], [8.24, 9.376, 22.572], [2.706, 4.079, 18.421], [1.56, 9.368, 18.847], [7.797, 0.652, 18.591], [2.956, 4.113, 20.643], [0.55, 9.373, 22.648], [4.365, 9.372, 21.113], [9.331, 7.594, 16.998], [1.701, 0.622, 22.222], [10.002, 9.732, 15.127], [0.236, 7.626, 20.826], [7.98, 4.157, 18.478], [5.801, 9.376, 22.634], [8.24, 5.879, 22.574], [1.179, 0.545, 16.965], [8.211, 7.623, 20.619], [6.822, 9.336, 18.716], [6.529, 4.165, 16.912], [5.479, 0.626, 20.819], [0.118, 2.405, 17.31], [5.396, 9.323, 17.204], [2.292, 7.313, 15.373], [1.364, 7.82, 16.93], [8.017, 1.516, 12.665], [9.993, 7.604, 13.756], [0.566, 3.948, 14.081], [10.236, 6.123, 10.985], [1.228, 0.007, 14.897], [3.721, 10.116, 15.102], [3.893, 0.454, 16.877], [5.359, 1.906, 14.808], [4.71, 5.719, 11.884], [4.007, 7.537, 16.891], [4.252, 3.356, 13.992]]}, "structure_after_r2SCAN": {"cell_angstrom": [10.5, 10.5, 28.0], "elements": "O O O O O Si Si O Si Si Si O Si Si O O O Si O Si Si O O Si Si Si O O O O O Si O O O O O O O O Si O O O Si O O O O O O O O Si O O O Si Si O Si Si Si O Si O Si O O O O O Hf O O O Hf O Hf O O O O O O O Hf O O O Hf Hf O O O O Hf O O O O O O Hf Hf O Hf O Hf O O Hf O O Hf Hf O O Hf O Hf O Hf O Hf O Hf O O Hf O Hf O O Hf O O O O O O O Hf Hf Li O Li Sr Sr Li Li Li O O O O Li", "tags": "1010110000001111001011010011000100110011101000010101110010110100101101102112222212121122122122212121111111122221112221122112111222121212212112111111111111111", "positions_angstrom": [[10.216, 7.909, 11.449], [6.463, 9.793, 5.349], [9.327, 5.399, 12.689], [7.145, 3.904, 5.73], [10.927, 1.514, 14.579], [9.434, 0.746, 9.124], [5.062, 9.721, 6.187], [4.737, 3.018, 6.273], [2.286, 0.317, 6.267], [1.471, 7.931, 7.536], [6.609, 5.971, 8.622], [3.157, 4.156, 8.003], [3.083, 5.623, 11.943], [8.582, 4.181, 11.976], [1.186, 8.094, 9.13], [2.736, 4.518, 13.034], [5.326, 6.929, 8.248], [5.747, 4.28, 6.465], [2.59, 7.123, 12.41], [3.699, 2.698, 7.463], [0.568, 8.822, 10.476], [5.094, 3.561, 10.647], [3.79, 0.089, 5.631], [9.858, 0.333, 14.865], [8.681, 3.822, 6.298], [6.807, 9.943, 8.616], [10.118, 10.075, 9.968], [4.458, 8.978, 11.812], [4.597, 8.189, 6.078], [6.177, 4.528, 8.016], [0.676, 4.201, 8.642], [4.178, 2.308, 10.214], [8.748, 3.639, 7.918], [8.982, 10.395, 5.41], [9.11, 2.772, 12.434], [6.683, 5.821, 10.201], [1.889, 9.407, 6.978], [8.011, 6.479, 7.902], [9.866, 2.147, 9.797], [7.793, 0.678, 9.117], [2.183, 4.162, 9.338], [4.516, 2.015, 8.682], [10.068, 3.798, 16.453], [9.978, 0.842, 7.626], [9.97, 1.032, 6.01], [5.452, 10.163, 7.726], [8.366, 7.775, 5.587], [2.597, 2.797, 10.191], [2.732, 6.909, 7.284], [1.88, 9.429, 11.271], [0.962, 0.732, 5.403], [2.822, 9.286, 13.814], [4.535, 0.958, 11.017], [2.926, 8.747, 12.319], [9.45, 2.54, 5.651], [2.49, 1.681, 7.14], [6.973, 4.322, 12.221], [7.912, 9.303, 5.928], [5.454, 10.133, 11.309], [6.239, 9.442, 10.045], [9.066, 6.73, 6.642], [5.84, 4.863, 11.23], [4.341, 6.862, 6.938], [4.889, 5.607, 6.033], [6.771, 0.241, 14.07], [9.337, 5.275, 5.96], [9.73, 3.631, 9.186], [6.575, 0.127, 12.394], [0.046, 7.358, 6.972], [2.411, 5.351, 10.43], [9.082, 4.52, 10.372], [7.828, 9.237, 7.562], [10.362, 9.058, 20.615], [4.855, 5.495, 18.482], [7.346, 7.207, 16.378], [0.975, 0.308, 20.336], [7.694, 7.308, 21.706], [6.542, 2.058, 22.145], [5.103, 2.056, 20.626], [3.734, 9.05, 22.088], [10.078, 9.143, 18.442], [1.29, 5.558, 22.151], [2.306, 2.087, 18.23], [6.543, 5.561, 22.145], [7.543, 2.109, 18.226], [10.096, 2.072, 18.466], [7.694, 3.809, 21.711], [3.733, 5.553, 22.099], [4.843, 9.038, 18.47], [0.976, 3.806, 20.339], [10.359, 2.058, 20.618], [3.456, 7.306, 18.009], [3.697, 0.306, 20.14], [6.222, 3.806, 20.33], [3.734, 2.049, 22.104], [4.746, 3.919, 16.346], [10.361, 5.558, 20.614], [4.838, 2.066, 18.329], [1.29, 2.056, 22.155], [2.077, 3.692, 16.237], [8.466, 0.285, 14.022], [7.152, 0.28, 16.628], [9.727, 0.532, 16.482], [6.12, 2.09, 16.64], [0.838, 5.565, 16.661], [6.192, 9.353, 14.658], [0.86, 8.964, 16.867], [6.224, 7.304, 20.32], [5.105, 5.554, 20.625], [3.7, 7.294, 20.14], [8.981, 2.062, 22.083], [8.678, 7.269, 18.032], [0.734, 5.909, 14.717], [7.548, 5.548, 18.334], [2.442, 7.304, 21.725], [2.441, 3.803, 21.731], [8.95, 3.808, 20.126], [2.359, 5.52, 18.086], [6.138, 5.559, 16.892], [8.95, 0.312, 20.126], [7.691, 0.309, 21.709], [10.085, 5.546, 18.428], [3.402, 0.276, 18.011], [8.981, 9.059, 22.076], [3.452, 3.788, 17.941], [2.314, 9.029, 18.318], [8.531, 0.314, 18.114], [3.698, 3.796, 20.147], [1.291, 9.056, 22.152], [5.107, 9.054, 20.617], [10.036, 7.341, 16.578], [2.443, 0.304, 21.727], [10.623, 9.4, 14.793], [0.978, 7.309, 20.331], [8.698, 3.813, 17.987], [6.542, 9.058, 22.139], [8.982, 5.562, 22.078], [1.865, 0.274, 16.508], [8.952, 7.306, 20.124], [7.545, 8.978, 18.264], [7.261, 3.854, 16.452], [6.22, 0.308, 20.324], [0.837, 2.105, 16.823], [6.107, 8.98, 16.776], [2.043, 7.107, 14.36], [2.09, 7.414, 16.411], [8.392, 1.148, 12.176], [9.403, 7.344, 14.016], [0.486, 3.794, 13.693], [9.762, 6.243, 11.046], [1.761, 0.06, 14.511], [4.308, 9.82, 14.758], [4.606, 0.121, 16.452], [6.128, 1.609, 14.616], [4.702, 5.804, 11.844], [4.849, 7.246, 16.548], [3.456, 3.987, 14.764]]}, "run_times": ["melt and quench of 2 cells with the learned potential PET-MAD, 64 runs (157 atoms): 3,216 to 5,076 s each on 4 vCPUs (AMD EPYC).", "r²SCAN relaxation, 128 runs (157 atoms): 80 to 782 s each on 16 vCPUs (AMD EPYC, Intel Xeon).", "HSE06 single point, 4 runs (157 atoms): 375 to 654 s each on 16 vCPUs (AMD EPYC)."]}